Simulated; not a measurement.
{"formula": "LaYNi2", "space_group": "Amm2", "property": "plasma frequency and Fermi velocity", "method": {"name": "r²SCAN", "program": "The DFT code and BoltzTraP2 26.3.1", "known_error": "In our tests on 28 metals, its plasma frequencies missed the measured ones by 13% in the median and were mostly too high, most of all in the magnets Fe and FeSn, at 1.7 and 2.6 times the measured."}, "notes": ["BoltzTraP2 interpolated the bands from 968 irreducible k-points. The sums over the Fermi surface are at 300 K, without spin–orbit coupling. The plasma frequency is Drude's, unscreened. All electrons are taken to have one mean free path λ, which isn't calculated. Correlations that make electrons heavier are left out."], "structure": {"cell": {"a": 4.357, "b": 3.765, "c": 10.365}, "sites": [["La", "2a", 0, 0, 0], ["Y", "2b", 0.5, 0, 0.2734], ["Ni", "2a", 0, 0, 0.7124], ["Ni", "2b", 0.5, 0, 0.569]], "relaxed_in": "r²SCAN", "starting_structure": "a calculated one from the Alexandria database"}, "values": {"plasma_frequency_eV": 3.98, "rms_fermi_velocity_1e5_m_per_s": 4.29, "resistivity_times_mean_free_path_1e-16_ohm_m2": 13.9, "lowest_plasma_frequency_eV": 3.08, "highest_plasma_frequency_eV": 4.51, "resistivity_times_mean_free_path_along_best_axis_1e-16_ohm_m2": 11.2, "resistivity_times_mean_free_path_along_worst_axis_1e-16_ohm_m2": 20.7}, "ground_state": {"method": "r²SCAN", "program": "dft", "energy_above_hull_meV_per_atom": 16, "magnetic_order": "none"}, "notes_on_the_results": {"notes": ["The plasma frequency is 4.51 eV along a, 4.21 along b and 3.08 along c, with a root mean square of 3.98. On their own k-mesh, these sums have 0.70 states per eV and atom at the Fermi level.", "The resistivity times λ is 11.2 × 10⁻¹⁶ Ω m² along a, 12.8 along b and 20.7 along c, with a harmonic mean of 13.9."]}, "run_times": {"this_property": ["r²SCAN single point with band energies, 4 runs (4 atoms, 576 k-points): from 15 s (bands at 150 k-points) to 24 s (bands at 320 k-points) on 4 vCPUs (AMD EPYC), summing to 85 s.", "r²SCAN single point with band energies (4 atoms, 576 k-points, bands at 968 k-points): 16 s on 16 vCPUs (AMD EPYC).", "BoltzTraP2, band interpolation and Boltzmann transport, 3 runs (4 atoms, 3 bands): from 4 s (150 irreducible k-points) to 7 s (968 irreducible k-points) on 4 vCPUs (AMD EPYC), summing to 15 s.", "Together these used 11 vCPU-minutes."]}}